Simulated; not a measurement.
{"formula": "Ba8SrCa3W4O24", "space_group": "P-1", "property": "spin–orbit splittings at the band edges", "method": {"name": "r²SCAN with spin–orbit coupling", "program": "dft", "known_error": "In our tests on 11 semiconductors with no atom heavier than tellurium, r²SCAN's split-off energies were typically 5% under the measured ones (in Carrier and Wei, arXiv:cond-mat/0403409), while its gaps are usually too narrow, and its spin splittings have had only one test against measurement (Sakano et al., arXiv:1205.3005)."}, "notes": ["The bands, and so the gap, were made self-consistent with spin–orbit coupling, with no atom moved.", "The crystal has an inversion, which with time reversal keeps every level twofold, so no band's spins are split.", "But for a few atoms, the crystal's cell is nearly 4 copies of a smaller one. The smaller cell's bands and phonon branches are folded into this one's zone, so a gap may be direct, or a state or mode lie at Γ, only by that folding.", "Coordinates of k are in the reciprocal axes of the conventional cell.", "The remaining notes are on the crystal's structure and ground state.", "In a wide-gap oxide of Ti, V, Nb, Ta, Mo or W, the gap in r²SCAN is typically 0 to 15% below the measured edge of absorption, by our tests."], "structure": {"cell": {"a": 5.946, "b": 10.405, "c": 10.324, "alpha": 80.79, "beta": 73.3, "gamma": 89.97}, "sites": [["Ba", "2i", 0.0655, 0.6829, 0.8743], ["Ba", "2i", 0.1928, 0.0638, 0.6203], ["Ba", "2i", 0.3131, 0.4377, 0.3755], ["Ba", "2i", 0.4356, 0.8051, 0.1285], ["Sr", "1a", 0, 0, 0], ["Ca", "1e", 0.5, 0.5, 0], ["Ca", "2i", 0.2484, 0.7511, 0.5005], ["W", "2i", 0.1257, 0.3782, 0.7474], ["W", "2i", 0.3705, 0.1266, 0.252], ["O", "2i", 0.0621, 0.2116, 0.8641], ["O", "2i", 0.0802, 0.6717, 0.3515], ["O", "2i", 0.1211, 0.1972, 0.3836], ["O", "2i", 0.1389, 0.5555, 0.127], ["O", "2i", 0.1414, 0.0839, 0.1666], ["O", "2i", 0.1891, 0.5469, 0.6328], ["O", "2i", 0.3106, 0.9571, 0.3693], ["O", "2i", 0.3289, 0.4278, 0.8496], ["O", "2i", 0.3899, 0.9456, 0.8794], ["O", "2i", 0.3894, 0.31, 0.6246], ["O", "2i", 0.4115, 0.8267, 0.6536], ["O", "2i", 0.438, 0.2947, 0.1339]], "relaxed_in": "r²SCAN", "starting_structure": "a calculated one from the Materials Project"}, "values": {"r²SCAN_gap_without_the_coupling_eV": 3.34, "r²SCAN_gap_with_the_coupling_eV": 3.32, "valence_top_at": "near k = (0.02, 0.1, −0.25)", "conduction_bottom_at": "zone-boundary point k = (0.5, −0.5, 0)", "valence_spin_splitting_meV": 0, "valence_spin_splitting_coefficient_α_eV_Å": 0, "conduction_spin_splitting_meV": 0, "conduction_spin_splitting_coefficient_α_eV_Å": 0}, "ground_state": {"method": "r²SCAN", "program": "dft", "energy_above_hull_meV_per_atom": 2, "magnetic_order": "none"}, "notes_on_the_results": {"notes": ["Without the coupling, neither edge is a threefold level that lies clear of the other bands, so no split-off energy is given."]}, "run_times": {"this_property": ["r²SCAN+SOC single point with band energies (40 atoms, 16 k-points, with a search for the band edges over many further k-points): 36 s on 16 vCPUs (AMD EPYC)."]}}